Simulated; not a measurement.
{"formula": "Sm3NiGaS7", "space_group": "P6_3", "property": "phonon spectrum", "method": {"name": "harmonic phonons by finite displacements in r²SCAN", "program": "Our DFT code for the forces and phonopy 4.13 for the interpolation, with our own scripts for the force constants and sums", "known_error": "In our tests of r²SCAN on magnetic insulators, mostly with a U, the highest optical frequency at Γ, without any longitudinal shift, was typically 1% from the measured one and at worst 35% (17 crystals), and the entropy, which lacks the spins' part, up to 22% too low (4)."}, "notes": ["The force constants are from frozen waves at 4 distinct wavevectors, on a superlattice that is at least 12 Å across.", "The LO–TO splitting is from Born charges and ε∞ found by perturbation theory in our DFT code with PBEsol+U, on the crystal as relaxed in PBEsol+U, with a U of 6.2 eV on Ni, so the longitudinal modes and the highest frequency are less sure than the rest.", "The optical frequencies at Γ are without the shift of the longitudinal modes.", "The sums over the modes are given whether or not the crystal survives to each temperature, and leave out anharmonicity, thermal expansion and the spins' part.", "The sums also lack the part of the 4f electrons that are held in the core.", "An instability between the calculated wavevectors could be missed, as could a weak one to a uniform strain.", "The Debye temperature is that of a Debye spectrum with the same mean frequency, and can lie far from the usual one, which rests on the sound waves.", "The dispersion's lines are in the reciprocal axes of the conventional cell, and run from Γ up to the wave that doubles the primitive cell. A point with * is interpolated, which is least sure for the lowest branches, and can make a real mode imaginary. At ζ = 0 the longitudinal modes have their shift for that direction.", "Our tests of these vibrations against measurement had no crystal with a partly filled 4f shell in the core.", "The remaining notes are on the crystal's structure and ground state.", "Sm is calculated as trivalent, with its 4f electrons held in the core, so their moment and levels are left out. Its PAW file is pslibrary's, regenerated with an added f projector that was set by agreement with VASP.", "Sm's empty 4f level may really lie below the conduction band, and narrow the gap.", "r²SCAN can choose the wrong magnetic order, or give one to a crystal that really has none."], "caution": "The crystal's structure or ground state is in some doubt; see the notes after the results.", "structure": {"cell": {"a": 9.746, "c": 6.188}, "sites": [["Sm", "6c", 0.1566, 0.376, 0], ["Ni", "2a", 0, 0, 0.1732], ["Ga", "2b", "1/3", "2/3", 0.5755], ["S", "2b", "1/3", "2/3", 0.2132], ["S", "6c", 0.0896, 0.5671, 0.7262], ["S", "6c", 0.0984, 0.2288, 0.4121]], "relaxed_in": "r²SCAN", "starting_structure": "a calculated one from the Materials Project"}, "values": {"has_imaginary_modes": false, "highest_frequency_cm-1": 395, "optical_frequencies_at_gamma_cm-1": [45, 71, 71, 74, 78, 78, 86, 86, 88, 93, 98, 98, 99, 99, 110, 110, 116, 116, 129, 129, 130, 138, 138, 147, 153, 163, 175, 185, 186, 189, 189, 195, 196, 196, 203, 203, 206, 206, 226, 226, 230, 230, 235, 240, 240, 240, 240, 244, 244, 255, 255, 257, 264, 265, 265, 282, 292, 293, 293, 296, 296, 348, 348, 352, 353, 358, 358, 384, 385], "highest_longitudinal_frequency_at_gamma_cm-1": 395, "frequencies_at_zone_boundary_cm-1": {"M": [39, 43, 49, 51, 71, 71, 72, 75, 78, 79, 86, 91, 92, 92, 96, 97, 98, 104, 116, 116, 119, 123, 127, 138, 139, 144, 144, 154, 162, 164, 185, 185, 187, 191, 194, 196, 198, 202, 207, 207, 220, 221, 229, 231, 232, 234, 237, 239, 242, 244, 245, 247, 248, 258, 259, 261, 267, 282, 290, 291, 297, 298, 299, 305, 348, 352, 352, 358, 359, 362, 384, 384], "L": [53, 53, 62, 62, 68, 68, 71, 71, 79, 79, 85, 85, 92, 92, 103, 103, 111, 111, 118, 118, 122, 122, 127, 127, 131, 131, 137, 137, 169, 169, 187, 187, 195, 195, 200, 200, 207, 207, 212, 212, 214, 214, 221, 221, 224, 224, 239, 239, 241, 241, 247, 247, 256, 256, 259, 259, 266, 266, 287, 287, 296, 296, 305, 305, 352, 352, 354, 354, 356, 356, 388, 388], "A": [55, 55, 58, 58, 63, 63, 65, 65, 68, 68, 93, 93, 101, 101, 101, 101, 112, 112, 118, 118, 119, 119, 130, 130, 131, 131, 133, 133, 175, 175, 184, 184, 194, 194, 195, 195, 210, 210, 212, 212, 216, 216, 221, 221, 226, 226, 241, 241, 241, 241, 253, 253, 254, 254, 259, 259, 267, 267, 288, 288, 292, 292, 303, 303, 352, 352, 354, 354, 355, 355, 389, 389]}, "dispersion_cm-1": {"(ζ, 0, 0)": {"ζ = 0": [0, 0, 0, 45, 71, 71, 74, 78, 79, 86, 86, 89, 93, 98, 99, 99, 100, 110, 111, 116, 116, 129, 130, 136, 138, 138, 147, 153, 163, 175, 185, 186, 189, 189, 195, 196, 196, 203, 203, 206, 221, 226, 230, 230, 235, 236, 240, 240, 240, 244, 244, 245, 255, 255, 257, 264, 265, 282, 288, 292, 293, 293, 296, 308, 348, 352, 353, 358, 359, 359, 384, 385], "ζ = 1/4*": [25, 27, 39, 51, 69, 70, 71, 74, 77, 83, 89, 89, 92, 96, 96, 97, 99, 110, 113, 117, 118, 127, 128, 136, 138, 139, 149, 155, 157, 173, 183, 185, 189, 191, 193, 196, 198, 202, 205, 207, 221, 223, 229, 231, 234, 235, 238, 240, 241, 244, 245, 246, 251, 256, 258, 263, 266, 282, 289, 291, 295, 296, 297, 307, 348, 352, 353, 358, 359, 361, 384, 384], "ζ = 1/2": [39, 43, 49, 51, 71, 71, 72, 75, 78, 79, 86, 91, 92, 92, 96, 97, 98, 104, 116, 116, 119, 123, 127, 138, 139, 144, 144, 154, 162, 164, 185, 185, 187, 191, 194, 196, 198, 202, 207, 207, 220, 221, 229, 231, 232, 234, 237, 239, 242, 244, 245, 247, 248, 258, 259, 261, 267, 282, 290, 291, 297, 298, 299, 305, 348, 352, 352, 358, 359, 362, 384, 384]}, "(ζ, ζ, 0)": {"ζ = 0": [0, 0, 0, 45, 71, 71, 74, 78, 79, 86, 86, 89, 93, 98, 99, 99, 100, 110, 111, 116, 116, 129, 130, 136, 138, 138, 147, 153, 163, 175, 185, 186, 189, 189, 195, 196, 196, 203, 203, 206, 221, 226, 230, 230, 235, 236, 240, 240, 240, 244, 244, 245, 255, 255, 257, 264, 265, 282, 288, 292, 293, 293, 296, 308, 348, 352, 353, 358, 359, 359, 384, 385], "ζ = 1/3*": [42, 53, 53, 53, 62, 62, 74, 74, 81, 84, 84, 86, 93, 95, 95, 98, 106, 106, 106, 117, 119, 119, 136, 136, 137, 142, 142, 159, 160, 160, 185, 185, 187, 193, 193, 198, 199, 199, 208, 208, 218, 225, 225, 231, 234, 234, 235, 239, 240, 240, 244, 253, 253, 257, 261, 262, 262, 282, 287, 296, 298, 298, 301, 301, 348, 352, 352, 360, 360, 361, 384, 384], "ζ = 1/2": [39, 43, 49, 51, 71, 71, 72, 75, 78, 79, 86, 91, 92, 92, 96, 97, 98, 104, 116, 116, 119, 123, 127, 138, 139, 144, 144, 154, 162, 164, 185, 185, 187, 191, 194, 196, 198, 202, 207, 207, 220, 221, 229, 231, 232, 234, 237, 239, 242, 244, 245, 247, 248, 258, 259, 261, 267, 282, 290, 291, 297, 298, 299, 305, 348, 352, 352, 358, 359, 362, 384, 384]}, "(0, 0, ζ)": {"ζ = 0": [0, 0, 0, 45, 71, 71, 74, 78, 78, 86, 86, 89, 94, 98, 98, 99, 99, 110, 110, 116, 116, 129, 129, 130, 138, 138, 148, 153, 167, 175, 186, 188, 189, 189, 196, 196, 203, 203, 206, 206, 217, 226, 226, 230, 230, 240, 240, 240, 240, 244, 244, 255, 255, 257, 261, 264, 265, 265, 292, 293, 293, 295, 296, 296, 348, 348, 352, 353, 359, 359, 385, 395], "ζ = 1/4*": [35, 35, 51, 60, 64, 67, 67, 71, 72, 79, 80, 86, 98, 101, 101, 101, 105, 113, 116, 119, 120, 125, 128, 129, 135, 136, 136, 151, 169, 173, 182, 188, 191, 192, 193, 197, 204, 208, 209, 213, 219, 221, 223, 224, 227, 234, 234, 236, 244, 247, 247, 253, 254, 257, 260, 263, 264, 265, 290, 291, 291, 294, 299, 301, 348, 351, 354, 354, 356, 357, 386, 393], "ζ = 1/2": [55, 55, 58, 58, 63, 63, 65, 65, 68, 68, 93, 93, 101, 101, 101, 101, 112, 112, 118, 118, 119, 119, 130, 130, 131, 131, 133, 133, 175, 175, 184, 184, 194, 194, 195, 195, 210, 210, 212, 212, 216, 216, 221, 221, 226, 226, 241, 241, 241, 241, 253, 253, 254, 254, 259, 259, 267, 267, 288, 288, 292, 292, 303, 303, 352, 352, 354, 354, 355, 355, 389, 389]}}, "density_of_states": {"bin_width_cm-1": 20, "percent_of_modes": [0, 1, 4, 8, 8, 7, 8, 2, 3, 9, 8, 9, 10, 4, 6, 2, 0, 8, 0, 3]}, "mean_frequency_cm-1": 195, "mean_frequency_by_element_cm-1": {"Sm": 105, "Ni": 148, "Ga": 190, "S": 242}, "debye_temperature_of_the_mean_frequency_K": 375, "widest_gap_cm-1": 40, "branch_groups": [{"branches": 30, "range_cm-1": [0, 175], "kinetic_energy_percent": {"Sm": 54, "S": 19, "Ni": 15, "Ga": 13}}, {"branches": 34, "range_cm-1": [182, 308], "kinetic_energy_percent": {"S": 88}}, {"branches": 6, "range_cm-1": [348, 362], "kinetic_energy_percent": {"S": 82, "Ga": 17}}, {"branches": 2, "range_cm-1": [384, 395], "kinetic_energy_percent": {"S": 77, "Ga": 23}}], "zero_point_energy_meV_per_atom": 36.3, "vibrational_free_energy_meV_per_atom": {"50 K": 36, "100 K": 32, "200 K": 15, "298 K": -12, "600 K": -138, "1000 K": -364}, "vibrational_entropy_J_per_K_mol_atoms": {"50 K": 3.2, "100 K": 10.1, "200 K": 22.3, "298 K": 31.0, "600 K": 47.7, "1000 K": 60.2}, "isochoric_heat_capacity_J_per_K_mol_atoms": {"50 K": 6.2, "100 K": 13.9, "200 K": 20.8, "298 K": 22.9, "600 K": 24.4, "1000 K": 24.7}, "isochoric_specific_heat_at_298_K_J_per_g_K": 0.341, "mean_on_site_force_constant_N_per_m": {"Sm": 123, "Ni": 83, "Ga": 198, "S": 121}, "rms_displacement_along_one_axis_at_298_K_Å": {"Sm": 0.091, "Ni": 0.093, "Ga": 0.089, "S": 0.091}, "rms_displacement_along_one_axis_at_0_K_Å": {"Sm": 0.036, "Ni": 0.047, "Ga": 0.042, "S": 0.051}, "rms_displacement_by_axis_at_298_K_Å": {"Sm": {"c": 0.092, "perpendicular to c": 0.09}, "Ni": {"c": 0.096, "perpendicular to c": 0.092}, "Ga": {"c": 0.078, "perpendicular to c": 0.094}, "S": {"c": 0.09, "perpendicular to c": 0.091}}}, "ground_state": {"method": "r²SCAN", "program": "our DFT code", "energy_above_hull_meV_per_atom": 0, "magnetic_order_without_4f_moments": "antiferromagnetic"}, "notes_on_the_results": {"notes": ["The zone's boundary is listed only where a wave doubles the cell. The softest mode there has 73% of its kinetic energy on Sm and 19% on S, and moves the atoms mostly perpendicular to c. Sm moves furthest.", "The forces are those of its calculated antiferromagnetic order at 0 K.", "The remaining notes are on the crystal's structure and ground state.", "Without a U, the gap in r²SCAN of a compound with moments on an open d shell can be several times too narrow."]}, "run_times": {"this_property": ["Our DFT code, r²SCAN single point, 110 runs (spin-polarised): from 50 s (24 atoms, 72 k-points) to 4.4 min (48 atoms, 36 k-points) on 16 vCPUs, summing to 4.8 h.", "Our DFT code, PBEsol+U single point (24 atoms, 36 k-points, spin-polarised): 1.9 min on 4 vCPUs (AMD EPYC).", "Our DFT code, PBEsol+U single point (24 atoms, 96 k-points, spin-polarised): 50 s on 16 vCPUs (AMD EPYC).", "Our DFT code, PBEsol+U relaxation (24 atoms, 36 k-points, spin-polarised, 7 steps): 2.5 min on 16 vCPUs (AMD EPYC).", "Our DFT code, PBEsol+U single point with band energies, 3 runs (24 atoms, 96 k-points, spin-polarised): from 58 s (bands at 9 k-points) to 1.9 min (bands at 59 k-points) on 16 vCPUs (AMD EPYC), summing to 4.1 min.", "Our DFT code, PBEsol+U DFPT permittivity and Born charges with their ground state (24 atoms, 45 k-points, 288-point k-mesh for the field's response in a reduced basis, spin-polarised): 7.3 min on 32 vCPUs (Intel Xeon).", "phonopy, phonon spectrum and thermal properties from given force constants (24 atoms): 5 s on 4 vCPUs (AMD EPYC).", "phonopy, phonon density of states from given force constants (24 atoms): 3 s on 4 vCPUs (AMD EPYC).", "phonopy, phonon dispersion from given force constants (24 atoms): 2 s on 4 vCPUs (AMD EPYC).", "Together these used 83 vCPU-hours."]}}